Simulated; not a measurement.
{"formula": "Li5V(PO4)2F2", "space_group": "P2_1/c", "property": "effective masses", "method": {"name": "r²SCAN+U without spin–orbit coupling or phonons, as the bare bands' conductivity masses, averaged over each edge's carriers at 300 K", "program": "The DFT code and BoltzTraP2 26.3.1"}, "notes": ["A carrier's mass is the harmonic mean over directions.", "The distance to the next band is the least at one k-point, among the states within 0.1 eV of the edge.", "A density-of-states mass is that of one band with both spins which would hold as many carriers.", "The moments are held in their order, which a real crystal may have lost at 300 K. Another order, even of nearly the same energy, can halve or double a heavy mass.", "Values are capped at 50 mₑ. A heavier mass is only rough, and the interpolation's noise can make it far too light.", "These masses can depend strongly on the U, and with the same U two codes differed by a quarter in one of our tests. Real carriers in such a crystal may hop as small polarons, which are left out.", "Coordinates of k are in the reciprocal axes of the conventional cell.", "The remaining notes are on the crystal's structure and ground state.", "In our tests on oxides, the gap in r²SCAN with a U missed measured ones by 0.5 eV on average, and was about as often too wide as too narrow.", "r²SCAN+U can choose the wrong magnetic order, or give one to a crystal that really has none."], "caution": "Some of these results are doubtful; see the notes after them.", "structure": {"cell": {"a": 6.362, "b": 10.755, "c": 10.357, "beta": 89.95}, "sites": [["Li", "2a", 0, 0, 0], ["Li", "2c", 0, 0, 0.5], ["Li", "4e", 0.0095, 0.166, 0.2689], ["Li", "4e", 0.2408, 0.0825, 0.7724], ["Li", "4e", 0.2446, 0.7237, 0.0258], ["Li", "4e", 0.4628, 0.6629, 0.2556], ["V", "2b", 0.5, 0, 0], ["V", "2d", 0.5, 0, 0.5], ["P", "4e", 0.2405, 0.5792, 0.7443], ["P", "4e", 0.248, 0.2448, 0.5237], ["O", "4e", 0.0454, 0.5122, 0.6951], ["O", "4e", 0.053, 0.1836, 0.4679], ["O", "4e", 0.2379, 0.7181, 0.7159], ["O", "4e", 0.2572, 0.2441, 0.6719], ["O", "4e", 0.261, 0.1186, 0.9744], ["O", "4e", 0.2619, 0.5565, 0.8915], ["O", "4e", 0.4405, 0.5176, 0.6842], ["O", "4e", 0.4426, 0.1766, 0.4651], ["F", "4e", 0.2741, 0.5293, 0.133], ["F", "4e", 0.2889, 0.625, 0.4401]], "relaxed_in": "r²SCAN+U (U = 1 eV on V)", "starting_structure": "a measured one from the Crystallography Open Database"}, "values": {"electron_mass_mₑ": "over 50", "electron_masses_by_direction_mₑ": {"along b": "over 50", "at 7° from c": "over 50", "at 7° from the normal to the bc plane": "over 50"}, "electron_density_of_states_mass_mₑ": 19, "effective_density_of_conduction_states_at_300_K_per_cm3": 2.1e+21, "conduction_bottom_at": "zone-boundary point k = (0.5, 0, 0)", "distance_to_the_next_conduction_band_of_its_spin_eV": 0.0, "distance_to_the_conduction_bottom_of_the_other_spin_eV": 0.02, "hole_mass_mₑ": "over 50", "hole_masses_by_direction_mₑ": {"along b": "over 50", "along c": "over 50", "along a": "over 50"}, "hole_density_of_states_mass_mₑ": 16, "effective_density_of_valence_states_at_300_K_per_cm3": 1.6e+21, "valence_top_at": "Γ", "distance_to_the_next_valence_band_of_its_spin_eV": 0.0, "distance_to_the_valence_top_of_the_other_spin_eV": 0.13}, "ground_state": {"method": "r²SCAN+U", "program": "dft", "energy_above_hull_meV_per_atom": 5, "magnetic_order": "ferrimagnetic", "kind_of_order_is_decided_in_this_method": false}, "notes_on_the_results": {"notes": ["Electrons, whose edge lies at the zone-boundary point k = (0.5, 0, 0): 120 mₑ along b, 160 at 7° from c and 190 at 7° from the normal to the bc plane, with a harmonic mean of 150. Their density-of-states mass, that of one band with both spins which would hold as many carriers as all their valleys do, is 19.4 mₑ. At the edge's own wavevector, the next band of its spin lies 0.04 eV higher. Among the states within 0.1 eV of the edge, that vertical distance falls to zero. The other spin's edge lies about 0.02 eV higher.", "The valence band comes within 0.02 eV of its top at the zone-boundary point k = (0.5, 0, 0) too.", "Holes, whose edge lies at Γ: 150 mₑ along b, 160 along c and 1500 along a, with a harmonic mean of 220. Their band comes within 0.02 eV of that edge at the zone-boundary point k = (0.5, 0, 0), where the gap counts as direct. Their density-of-states mass, that of one band with both spins which would hold as many carriers as all their valleys do, is 16.1 mₑ. At the edge's own wavevector, the next band of its spin lies 0.03 eV lower. Among the states within 0.1 eV of the edge, that vertical distance falls to zero. The other spin's edge lies about 0.13 eV lower.", "The gap of these bands, 1.96 eV, is well under HSE06's, 3.61, but HSE06 can overstate the gaps of such compounds, so either may be the nearer.", "A check of the slopes at some points suggests that the interpolation makes the electrons about 8% too heavy.", "The remaining notes are on the crystal's structure and ground state.", "The magnetic order is undecided, since the lowest states are too close to rank with confidence. Its opposed V moments are equal, as in an antiferromagnet, and it counts as ferrimagnetic only because no symmetry relates their sites."], "on_the_method": {"known_error": "We have no test on magnets or on bands as narrow as its electrons' and holes', whose masses depend strongly on the functional and the U, and whose real carriers often hop as small polarons."}}, "run_times": {"this_property": ["r²SCAN+U single point with band energies, 4 runs (72 atoms, 54 k-points, spin-polarised): from 64 s (bands at 26 k-points) to 6.4 min (bands at 320 k-points) on 16 vCPUs (AMD EPYC), summing to 15 min.", "BoltzTraP2, band interpolation and Boltzmann transport (72 atoms, 12 bands, 26 irreducible k-points): 4 s on 4 vCPUs (AMD EPYC).", "Together these used 4.0 vCPU-hours."]}}